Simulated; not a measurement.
{"formula": "Rb2Er2ZrS6", "space_group": "C2/m", "property": "effective masses", "method": {"name": "r²SCAN+rVV10 without spin–orbit coupling or phonons, as the bare bands' conductivity masses, averaged over each edge's carriers at 300 K", "program": "Our DFT code and BoltzTraP2 26.3.1", "known_error": "We have no test with 4f electrons in the core, and in our tests against HSE06 with spin–orbit coupling, r²SCAN's mean masses were 8% off for the electrons of 12 semiconductors and 13% off for the holes of nine, which were mostly too light."}, "notes": ["A carrier's mass is the harmonic mean over directions.", "The distance to the next band is the least at one k-point, among the states within 0.1 eV of the edge.", "Real 4f levels, which are left out, can lie within the gap, and then take the place of a band edge.", "Coordinates of k are in the reciprocal axes of the conventional cell.", "The remaining notes are on the crystal's structure and ground state.", "Er is calculated as trivalent, with its 4f electrons held in the core, so their moment and levels are left out. Its PAW file is pslibrary's, regenerated with an added f projector that was set by agreement with VASP.", "The gap in r²SCAN+rVV10 is usually too narrow, but the 4f levels that are left out, above all Pr's and Tb's, can really lie inside a wide gap, and make the real one narrower still."], "values": {"electron_mass_mₑ": 0.77, "electron_masses_by_direction_mₑ": {"along b": 0.48, "normal to the bc plane": 0.82, "along c": 1.7}, "electron_density_of_states_mass_mₑ": 1.2, "effective_density_of_conduction_states_at_300_K_per_cm3": 3.4e+19, "conduction_bottom_at": "zone-boundary point k = (0, 1, 0)", "distance_to_the_next_conduction_band_eV": 0.32, "hole_mass_mₑ": 0.82, "hole_masses_by_direction_mₑ": {"along b": 0.54, "along a": 0.56, "normal to the ab plane": 21}, "hole_density_of_states_mass_mₑ": 1.9, "effective_density_of_valence_states_at_300_K_per_cm3": 6.6e+19, "valence_top_at": "Γ", "distance_to_the_next_valence_band_eV": 0.0}, "structure": {"cell": {"a": 6.727, "b": 11.595, "c": 8.085, "beta": 106.48}, "sites": [["Rb", "4g", 0, 0.1697, 0], ["Er", "4h", 0, 0.3335, 0.5], ["Zr", "2c", 0, 0, 0.5], ["S", "4i", 0.2558, 0, 0.3135], ["S", "8j", 0.2244, 0.1599, 0.6873]], "relaxed_in": "r²SCAN+rVV10", "starting_structure": "a calculated one from the Alexandria database"}, "ground_state": {"method": "r²SCAN+rVV10", "program": "our DFT code", "energy_above_hull_meV_per_atom": 0, "magnetic_order_without_4f_moments": "none"}, "run_times": {"this_property": ["Our DFT code, r²SCAN+rVV10 single point with band energies, 6 runs (11 atoms, 32 k-points): from 5 s (bands at 35 k-points) to 29 s (bands at 320 k-points) on 16 vCPUs (Intel Xeon), summing to 92 s.", "BoltzTraP2, band interpolation and Boltzmann transport (11 atoms, 6 bands, 602 irreducible k-points): 33 s on 4 vCPUs (AMD EPYC).", "Together these used 27 vCPU-minutes."]}}